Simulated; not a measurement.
{"formula": "Y2RhSb", "space_group": "Amm2", "property": "Bader charges", "method": {"name": "r²SCAN, with Bader's analysis of the density", "program": "our DFT code", "known_error": "In our tests on over 100 crystals, our DFT code's and VASP's mean charges of an element differed by 0.01 e in the median, and by about 0.3 e at most, in perchlorates, where our DFT code's match a calculation with all the electrons."}, "notes": ["A Bader charge is not an oxidation state: in a salt it's usually smaller, and in an alloy it also counts how the atoms share the space.", "Our own script averages the atoms' charges, and gives any maximum of the density on a bond between two like atoms of a non-metal or metalloid to those atoms.", "Electrons between the atoms, as in an electride, count as an atom's unless the density has a maximum there.", "The values leave out spin–orbit coupling."], "values": {"mean_charges_e": {"Y": 1.64, "Rh": -1.74, "Sb": -1.54}, "mean_basin_volumes_Å3": {"Y": 16.5, "Rh": 30.6, "Sb": 33.6}}, "structure": {"cell": {"a": 4.328, "b": 4.045, "c": 11.11}, "sites": [["Y", "2a", 0, 0, 0], ["Y", "2b", 0.5, 0, 0.2903], ["Rh", "2a", 0, 0, 0.7438], ["Sb", "2b", 0.5, 0, 0.575]], "relaxed_in": "r²SCAN", "starting_structure": "a calculated one from the Alexandria database"}, "ground_state": {"method": "r²SCAN", "program": "our DFT code", "energy_above_hull_meV_per_atom": 108, "magnetic_order": "none"}, "run_times": {"this_property": ["Our DFT code, r²SCAN single point with Bader charges (4 atoms, 2,112 k-points): 39 s on 4 vCPUs (Intel Xeon)."]}}